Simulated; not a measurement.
{"formula": "YMn3Si2", "space_group": "P6/mmm", "property": "altermagnetism and spin splitting", "method": {"name": "r²SCAN", "program": "dft", "known_error": "Its classing of a given order agreed with a second analysis for all 137 antiferromagnets in our tests, so it is as sure as the calculated order and structure."}, "notes": ["The remaining notes are on the crystal's structure and ground state.", "r²SCAN can give a metal moments that are too large, or that the real one lacks, and can choose the wrong order.", "r²SCAN's large moments on Mn made several metals' volumes over 5% too large in our tests."], "caution": "The crystal's structure or ground state is in some doubt; see the notes after the results.", "structure": {"cell": {"a": 5.378, "c": 3.792}, "sites": [["Y", "1a", 0, 0, 0], ["Mn", "3g", 0.5, 0, 0.5], ["Si", "2c", "1/3", "2/3", 0]], "relaxed_in": "r²SCAN", "starting_structure": "a calculated one from the Alexandria database"}, "values": {"is_altermagnet": false, "largest_spin_moment_within_a_sphere_μB": 3.08}, "ground_state": {"method": "r²SCAN", "program": "dft", "energy_above_hull_meV_per_atom": 64, "magnetic_order": "antiferromagnetic"}, "notes_on_the_results": {"notes": ["In the calculated order, spins are opposed in 2/3 of the Mn–Mn pairs at 2.69 Å and in none at 3.79 Å. The real crystal's pattern can be another.", "It isn't an altermagnet, since a translation takes one spin's atoms to the other's, which makes the two spins' bands the same at every k-point. None of the orders that were searched is one.", "The remaining notes are on the crystal's structure and ground state.", "A non-collinear magnetic order, of which none was calculated, is likely to be lower.", "In its magnetic order, a distortion strains the crystal by up to 0.8% and shifts atoms by up to 0.07 Å, which is averaged out in the structure that is given."]}}